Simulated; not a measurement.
{"formula": "La8GaGe5", "space_group": "I-4", "property": "magnetic ground state among collinear orders", "method": {"name": "r²SCAN", "program": "dft", "known_error": "On metals with no moment on V to Ni or in an f shell in our tests, it told rightly whether a magnet has a net moment or is an antiferromagnet in 4 of 7, gave moments to 7 of 18 that have no magnetic order, and made weak magnets' moments several times too large. Its competing phases and elements may have used any of our builds. Put on one zero, their energies agreed within 0.13 meV per atom in nine of ten, but about one magnetic run in fifty ended in another state."}, "notes": ["The moments are spins alone, and a site's is that within a sphere whose radius is about 0.4 of its atom's shortest bond."], "caution": "Some of these results are doubtful; see the notes after them.", "structure": {"cell": {"a": 9.385, "c": 9.418}, "sites": [["La", "8g", 0.0666, 0.32, 0.9418], ["La", "8g", 0.0689, 0.1849, 0.3104], ["Ga", "2a", 0, 0, 0], ["Ge", "2c", 0, 0.5, 0.25], ["Ge", "8g", 0.1255, 0.2492, 0.6262]], "relaxed_in": "r²SCAN", "starting_structure": "a calculated one from the Alexandria database"}, "values": {"magnetic_order": "ferromagnetic", "kind_of_order_is_decided_in_this_method": false, "net_moment_μB_per_formula_unit": 0.58, "magnetisation_T": 0.016, "site_moments_μB": {"Ga": 0.13}, "spin_polarisation_at_fermi_level_percent": -29, "list_of_orders": [{"order": "parallel spins", "energy_meV_per_magnetic_atom": 0}, {"order": "no moments", "energy_meV_per_magnetic_atom": 6.0}]}, "ground_state": {"method": "r²SCAN", "program": "dft", "energy_above_hull_meV_per_atom": 28}, "notes_on_the_results": {"notes": ["By their coarse meshes of k-points, the list's energies can be several meV off.", "The polarisation is averaged over about 0.1 eV, and is negative since it favours the minority spin.", "The magnetic order is undecided, since no order with opposed spins was tried. The values are for parallel spins. DFT often gives a metal weak moments that the real one lacks, so this one's may not be real.", "This is the lowest state found from two collinear starts. The list's distances and energies, per Ga, are from rougher runs with fewer k-points, on the structure relaxed from parallel spins. With the full k-points, and relaxed only where that promised a gain, the best other state lies 5.9 meV per Ga higher. Most of the moment lies outside the spheres of the atoms that count as magnetic, so these energies aren't couplings between those atoms' spins."]}}